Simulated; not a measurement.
{"formula": "Ba5Al2Ge7", "space_group": "C2/m", "property": "relaxed structure and formation energy", "method": {"name": "r²SCAN", "program": "dft", "known_error": "On alloys and other crystals with few anions or none in our tests, it missed measured formation enthalpies by 0.05 eV per atom and volumes by 1.5% on average. Its competing phases and elements may have used one too. Put on one zero, their energies agreed within 0.13 meV per atom in nine of ten, but about one magnetic run in fifty ended in another state."}, "notes": ["A learned potential took the relaxation's first steps, and DFT finished it. No distortion of lower symmetry was looked for, except any that an order of spins or orbitals brings, so the crystal may be unstable against one.", "The hull is built from a list of measured and predicted phases of these elements, in the same method. Most of those were relaxed by a learned potential and then loosely by DFT, which in a few left the potential's cell as it was.", "The states at the Fermi level are averaged over about 0.1 eV.", "A label such as Ba1 counts that element's sites, in the structure's order.", "The formation energy is relative to bcc Ba, fcc Al and diamond Ge.", "Our list of phases has no other structure of this formula, so none was compared."], "values": {"formation_energy_eV_per_atom": -0.629, "energy_above_hull_meV_per_atom": 3, "cohesive_energy_eV_per_atom": 3.81, "band_gap_eV": 0.0, "states_at_fermi_level_per_eV_per_atom": 0.32, "unenhanced_sommerfeld_coefficient_mJ_per_K2_per_mol_of_atoms": 0.75, "density_g_per_cm3": 5.08, "volume_Å3_per_atom": 29.15, "magnetic_order": "none", "dimensions_of_bonding": 3, "is_polar": false, "nearest_neighbours_Å": {"Al–Ge": 2.47, "Ge–Ge": 2.58, "Ba–Ge": 3.38}, "neighbours": {"Ba1": "10 Ge at 3.38 to 3.61 Å", "Ba2": "8 Ge at 3.52 to 3.79 Å, 4 Al (2 at 3.58 and 2 at 3.67 Å) and 6 Ba (2 at 4.35, 2 at 4.36 and 2 at 4.43 Å)", "Ba3": "8 Ge at 3.41 to 3.87 Å, 1 Al at 3.52 Å and 4 Ba (2 at 4.13 and 2 at 4.24 Å)", "Ba4": "8 Ge at 3.44 to 3.89 Å, 3 Al (1 at 3.53, 1 at 3.62 and 1 at 3.83 Å) and 5 Ba at 4.13 to 4.43 Å", "Al1": "3 Ge (1 at 2.47, 1 at 2.48 and 1 at 2.50 Å) and 6 Ba (2 at 3.58, 2 at 3.67 and 2 at 3.83 Å)", "Al2": "4 Ge (1 at 2.47, 2 at 2.54 and 1 at 2.62 Å) and 5 Ba (1 at 3.52, 2 at 3.53 and 2 at 3.62 Å) [1 more Ge at 3.35 Å]", "Ge1": "1 Al at 2.48 Å, 1 Ge at 2.65 Å (Al–Ge–Ge 108°) and 7 Ba at 3.44 to 3.79 Å", "Ge2": "1 Al at 2.62 Å, 3 Ge (1 at 2.63 and 2 at 2.67 Å) and 5 Ba (2 at 3.44, 1 at 3.49 and 2 at 3.53 Å)", "Ge3 and Ge6": "1 Al at 2.50 to 2.54 Å, 2 Ge at 2.58 to 2.67 Å and 6 Ba at 3.38 to 3.87 Å [more Ge from 3.86 Å]", "Ge4": "3 Ge (2 at 2.58 and 1 at 2.63 Å), 1 Al at 3.35 Å and 6 Ba (3 at 3.47, 2 at 3.61 and 1 at 3.67 Å)", "Ge5": "2 Al at 2.47 Å, 1 Ge at 2.62 Å and 6 Ba (2 at 3.47, 2 at 3.52 and 2 at 3.89 Å)"}, "shortest_distances_of_other_pairs_Å": {"Al–Al": 3.95}, "lowest_mixture_of_other_formulas": [{"formula": "Ba3Al2Ge4", "space_group": "C2/m", "share_of_atoms": 0.643, "formation_energy_eV_per_atom": -0.611, "structure_is_by_analogy": true}, {"formula": "Ba3Ge4", "space_group": "P4_2/mnm", "share_of_atoms": 0.25, "formation_energy_eV_per_atom": -0.687, "structure_is_from": "the Materials Project"}, {"formula": "BaGe2", "space_group": "Pnma", "share_of_atoms": 0.107, "formation_energy_eV_per_atom": -0.631, "structure_is_from": "the Materials Project"}], "energy_above_that_mixture_meV_per_atom": 3}, "structure": {"cell": {"a": 8.699, "b": 10.393, "c": 18.571, "beta": 103.52}, "sites": [["Ba", "4g", 0, 0.2095, 0], ["Ba", "4h", 0, 0.2513, 0.5], ["Ba", "4i", 0.2613, 0, 0.8562], ["Ba", "8j", 0.153, 0.2224, 0.2891], ["Al", "4i", 0.2755, 0, 0.5718], ["Al", "4i", 0.4228, 0, 0.2329], ["Ge", "4i", 0.0849, 0, 0.6523], ["Ge", "4i", 0.1404, 0, 0.144], ["Ge", "4i", 0.2048, 0, 0.4335], ["Ge", "4i", 0.319, 0, 0.0474], ["Ge", "4i", 0.4401, 0, 0.3676], ["Ge", "8j", 0.1482, 0.3142, 0.8578]], "relaxed_in": "r²SCAN", "before_relaxation": {"source": "a calculated one from the Materials Project", "space_group": "C2/m", "cell": {"a": 8.723, "b": 10.425, "c": 18.61, "beta": 103.51}, "sites": [["Ba", "4g", 0, 0.2095, 0], ["Ba", "4h", 0, 0.2513, 0.5], ["Ba", "4i", 0.2605, 0, 0.8561], ["Ba", "8j", 0.1529, 0.2226, 0.2894], ["Al", "4i", 0.2756, 0, 0.5716], ["Al", "4i", 0.423, 0, 0.2331], ["Ge", "4i", 0.0849, 0, 0.6519], ["Ge", "4i", 0.1413, 0, 0.1442], ["Ge", "4i", 0.2051, 0, 0.4337], ["Ge", "4i", 0.3193, 0, 0.0476], ["Ge", "4i", 0.4405, 0, 0.3677], ["Ge", "8j", 0.1481, 0.3149, 0.8576]]}}, "notes_on_the_results": {"notes": ["The Ba₃Ge₄ in the mixture lies 2 meV per atom below a measured form, which is in space group Cmmm (COD 1537183).", "The relaxed crystal is itself among the listed phases, one from the Materials Project, and the Materials Project or the COD lists a sample in its space group.", "No moments survive from a start with parallel spins."]}, "run_times": {"relaxation_and_ground_state": ["The learned potential PET-MAD, first guess at the structure, which DFT may not use (28 atoms): 16 s on 4 vCPUs (AMD EPYC).", "r²SCAN single point, 4 runs (28 atoms): from 13 s (48 k-points, light settings) to 58 s (15 k-points, spin-polarised) on 16 vCPUs, summing to 2.1 min.", "r²SCAN relaxation (28 atoms, 50 k-points, 6 steps): 36 s on 16 vCPUs (AMD EPYC).", "r²SCAN single point with band energies (28 atoms, 60 k-points, bands at 106 k-points): 59 s on 16 vCPUs (AMD EPYC).", "Together these used 60 vCPU-minutes."]}}